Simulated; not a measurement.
{"formula": "WTeO6", "space_group": "Fm-3m", "property": "relaxed structure and formation energy", "method": {"name": "r²SCAN", "program": "our DFT code", "known_error": "On oxides and halides in our tests, it missed measured formation enthalpies by 0.07 eV per atom and volumes by 1% on average. Its competing phases and elements may have used any of our builds. Put on one zero, their energies agreed within 0.13 meV per atom in nine of ten, but about one magnetic run in fifty ended in another state."}, "notes": ["A learned potential took the relaxation's first steps, and DFT finished it. No distortion of lower symmetry was looked for, except any that an order of spins or orbitals brings, so the crystal may be unstable against one.", "The values with spin–orbit coupling rest on a further run, with no atom moved. All the others leave it out. In our tests on six compounds, our DFT code and VASP differed by 0.01 eV per atom on average in the coupling's effect on the formation energy.", "The hull is built from a list of measured and predicted phases of these elements, in the same method. Most of those were relaxed by a learned potential and then loosely by DFT, which in a few left the potential's cell as it was.", "In our tests the cohesive energies of 22 transition metals missed by 0.4 eV per atom on average, and a compound carries its elements' errors in proportion.", "The formation energy is relative to bcc W, trigonal Te and O₂ molecules.", "The relaxed crystal is itself among the listed phases, one from the Materials Project.", "The gap in r²SCAN is typically 20 to 30% too narrow, by our tests."], "structure": {"cell": {"a": 7.548}, "sites": [["W", "4a", 0, 0, 0], ["Te", "4b", 0.5, 0.5, 0.5], ["O", "24e", 0.25, 0, 0]], "relaxed_in": "r²SCAN", "before_relaxation": {"source": "a calculated one from the Materials Project", "space_group": "Fm-3m", "cell": {"a": 7.664}, "sites": [["W", "4a", 0, 0, 0], ["Te", "4b", 0.5, 0.5, 0.5], ["O", "24e", 0.2509, 0, 0]]}}, "values": {"formation_energy_eV_per_atom": -1.564, "energy_above_hull_meV_per_atom": 58, "cohesive_energy_eV_per_atom": 4.97, "band_gap_eV": 2.27, "gap_is_direct": false, "least_direct_gap_eV": 2.28, "density_g_per_cm3": 6.29, "volume_Å3_per_atom": 13.44, "magnetic_order": "none", "formation_energy_with_spin_orbit_eV_per_atom": -1.547, "band_gap_with_spin_orbit_eV": 2.25, "least_direct_gap_with_spin_orbit_eV": 2.27, "dimensions_of_bonding": 3, "is_polar": false, "nearest_neighbours_Å": {"Te–O": 1.89, "W–O": 1.89}, "neighbours": {"W": "6 O at 1.89 Å [WO₆ octahedron]", "Te": "6 O at 1.89 Å [TeO₆ octahedron]", "O": "1 Te at 1.89 Å and 1 W at 1.89 Å (Te–O–W 180°)"}, "lowest_mixture_of_other_formulas": [{"formula": "TeO3", "space_group": "R-3c", "share_of_atoms": 0.5, "formation_energy_eV_per_atom": -0.932, "structure_is_from": "the Materials Project"}, {"formula": "WO3", "space_group": "Pbcn", "share_of_atoms": 0.5, "formation_energy_eV_per_atom": -2.313, "structure_is_from": "the Materials Project"}], "energy_above_that_mixture_meV_per_atom": 58}, "notes_on_the_results": {"notes": ["Through its 6 O, W shares corners with 6 Te. Through its 6 O, Te shares corners with 6 W.", "Another structure of this formula, one from the Materials Project in space group R-3, lies 36 meV per atom below the crystal. That structure has a formation energy of −1.600 eV per atom and 12.1 Å³ per atom, and is listed with 8 atoms in its primitive cell. On its own mesh of k-points, that structure's gap is 2.4 eV in r²SCAN.", "No moments survive from a start with parallel spins.", "The band gap is indirect, from Γ to X. The least direct gap lies at X."]}, "run_times": {"relaxation_and_ground_state": ["The learned potential PET-MAD, first guess at the structure, which DFT may not use (8 atoms): 12 s on 4 vCPUs (Intel Xeon).", "Our DFT code, r²SCAN single point, 3 runs (8 atoms): from 4 s (4×4×4 k-mesh) to 5 s (7×7×7 k-mesh) on 4 vCPUs, summing to 14 s.", "Our DFT code, r²SCAN relaxation (8 atoms, 5×5×5 k-mesh, 5 steps): 5 s on 4 vCPUs (Intel Xeon).", "Our DFT code, r²SCAN single point with band energies, 2 runs (8 atoms, 5×5×5 k-mesh): 4 s (bands at 30 k-points) and 4 s (bands at 5 k-points) on 4 vCPUs (Intel Xeon).", "Our DFT code, r²SCAN+SOC single point with band energies (8 atoms, 4×4×4 k-mesh, bands at 8 k-points): 6 s on 4 vCPUs (AMD EPYC).", "Together these used 3.0 vCPU-minutes."]}}